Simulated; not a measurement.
{"formula": "ScHfZr4Si4", "space_group": "P4/m", "property": "orbital make-up of the electronic states", "method": {"name": "r²SCAN, with Löwdin's projections of the states", "program": "our DFT code", "known_error": "In our tests on 61 crystals, our DFT code and VASP agreed within 0.05 eV on a centre and 1 point on a share nine times in ten, but another choice of orbitals often changes a share by 10 to 60% of itself, and typically moves a centre by 0.1 eV, or by 0.3 for an early metal's d and 0.7 for a metal's p."}, "notes": ["Our DFT code projects the states on free atoms' orbitals, made orthogonal by Löwdin's method, and our own script averages over energy, so counts and shares are approximate.", "A shell's centre is the mean energy of the middle 80% of its filled states, over all its element's atoms, and its marks are the means around their 10% and 90% points. Its count includes its share of the bonds, so a formally empty shell has one too.", "Energies are from the Fermi level, and states are counted down to −17 eV. A shell may have gaps between its marks, so its centre is a mean and needn't be a level. Weight in a distant band can pull a mark far out, and the centre too.", "Densities of states are of both spins, and are converged to about 5%, except beside narrow peaks and in dips. Those at the Fermi level are averaged over about 0.1 eV, so beside a steep edge they take in its tail.", "The rest of the states lies in shells that aren't named, such as most elements' outer s, or in no orbital, as between the atoms. Most metals' empty p shells aren't projected on, so their neighbours' counts and shares take in part of that weight.", "The d shell of Sc is wide enough to take in part of the neighbours' states, so its weight in the filled states and at the Fermi level can be too high.", "These states are calculated without spin–orbit coupling, which would split Hf 5d."], "caution": "The crystal's structure or ground state is in some doubt; see the notes after the results.", "values": {"filled_shells": {"Sc 3d": {"electrons_per_atom": 1.8, "centre_eV": -1.34, "lower_mark_eV": -4.6, "upper_mark_eV": -0.2}, "Hf 5d": {"electrons_per_atom": 3.1, "centre_eV": -1.61, "lower_mark_eV": -5.1, "upper_mark_eV": -0.3}, "Zr 4d": {"electrons_per_atom": 3.2, "centre_eV": -1.92, "lower_mark_eV": -5.7, "upper_mark_eV": -0.3}, "Si 3p": {"electrons_per_atom": 3.0, "centre_eV": -2.98, "lower_mark_eV": -5.6, "upper_mark_eV": -1.2}}, "states_at_the_fermi_level_per_eV_per_atom": 0.61, "mean_states_per_eV_per_atom_in_ranges_from_the_fermi_level": {"−1.5 to 0 eV": 0.74, "−0.3 to 0 eV": 0.75, "0 to 0.3 eV": 0.65, "0 to 1.5 eV": 0.41}, "shares_at_the_fermi_level_percent": {"Zr 4d": 53, "Sc 3d": 16, "Hf 5d": 15, "Si 3p": 6, "the rest": 10}, "states_at_the_fermi_level_per_eV_per_atom_of_its_element": {"Sc 3d": 0.94, "Hf 5d": 0.92, "Zr 4d": 0.8, "Si 3p": 0.088}}, "structure": {"cell": {"a": 7.068, "c": 3.733}, "sites": [["Sc", "1a", 0, 0, 0], ["Hf", "1c", 0.5, 0.5, 0], ["Zr", "4k", 0.1748, 0.3309, 0.5], ["Si", "4j", 0.1238, 0.6228, 0]], "relaxed_in": "r²SCAN", "starting_structure": "a calculated one, made by putting other elements into a structure from the Materials Project or the Crystallography Open Database and relaxing it with the learned potential PET-OMat"}, "ground_state": {"method": "r²SCAN", "program": "our DFT code", "energy_above_hull_meV_per_atom": 9, "magnetic_order": "ferromagnetic"}, "notes_on_the_results": {"notes": ["Within 1.5 eV of the Fermi level the density of states, per eV and atom and averaged over about 0.1 eV, is highest (0.87) at −0.90 eV. Within 1.5 eV of the Fermi level it is lowest (0.20) at +1.05 eV.", "The remaining notes are on the crystal's structure and ground state.", "DFT often gives a metal weak moments that the real one lacks, so this one's may not be real."]}, "run_times": {"this_property": ["Our DFT code, r²SCAN single point with density of states (10 atoms, 250 k-points, 1,800-point k-mesh for the density of states, spin-polarised): 58 s on 16 vCPUs (Intel Xeon)."]}}